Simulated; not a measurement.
{"material": "PbSn₀.₂₅Ti₀.₇₅O₃/KTaO₃ on SrTiO₃(001)", "family": "junctions of perovskite oxides", "design": {"substrate": "SrTiO3", "face": "001", "first": "PbSn0.25Ti0.75O3", "second": "KTaO3"}, "junction": "PbSn₀.₂₅Ti₀.₇₅O₃/KTaO₃ on SrTiO₃(001)", "structure": "perovskite", "substrate": "SrTiO₃", "face": "(001)", "method": {"program": "dft", "version": "0.2.0 for most permittivities and relaxations of superlattices", "settings": "PAW at 520 eV. Each layer is relaxed in r²SCAN as a strained bulk crystal. Its band edges are those of a dielectric-dependent hybrid, which is PBE0 with its share of exact exchange set once to the inverse of the layer's electronic permittivity in r²SCAN. r²SCAN adds the shifts from a finer k-mesh and from spin–orbit coupling. The potentials at the atoms of an r²SCAN superlattice line up the two layers, whose middles are held while the interfaces relax, and the barriers are the mean of its two interfaces'."}, "check_against_measurements": {"summary": "The barrier for holes was compared with five measured junctions (Schafranek et al., 2011; Treske et al., 2015; Baniecki et al., 2017; Kim et al., 2019; Hoffmann et al., 2026), which are too few for a verdict. Two of the five are photoemission values that their authors think 0.3 and 0.4 eV too small, and two more junctions were left out since laboratories disagree. Its mean error was 0.58 eV in a value, more than the measured values' mean size of 0.34 eV, and 0.43 eV in a change between two junctions, which beats predicting no change (0.73 eV) only through one of the five. Two barriers calculated as 1.1 eV were measured as 0.16 and 0.30 eV, and one calculated as −0.54 eV as 0.15 eV. HSE06, which hadn't been chosen beforehand, did better on the same five, with 0.37 eV in a value and 0.16 eV in a change. The barrier for electrons did worse than predicting no change, with a mean error of 1.2 eV on six junctions, whose values were derived from valence offsets and gaps, or from tunnelling fits that their authors call underestimates (Kim et al., 2017 and 2019; Cho et al., 2021). Alloys and the gaps are unchecked.", "properties": {"barrier for holes": {"bar": "missed, with too few cases, an error in a change of 0.43 eV, against a bar of 0.35 and 0.73 for predicting no change, and an error in a value of 0.58 eV, against a bar of 0.17", "least_change_taken_as_resolved": "0.75 eV"}}, "failed": {"barrier for electrons": "an error in a change of 0.83 eV, against a bar of 0.13 and 0.27 for predicting no change"}}, "warnings": "An alloy is one small ordered cell, the interfaces are undoped, and the atoms don't vibrate. Whether a layer could be grown, or would relax its strain, separate or take another structure, is untested. Each bulk layer keeps a centre of inversion, so a ferroelectric is calculated unpolarised. The superlattice's free planes can polarise. In five junctions with a titanate, barring their moves in the plane changed the r²SCAN line-up by up to 0.05 eV. Relaxed in the DFT code's r²SCAN, eleven alloys' lattice constants lay from 0.1% below to 0.8% above the interpolated ones, so an alloy's strains can be out by that much. Two B cations in equal amounts are in rock-salt order, whose gap may be far from a random alloy's. The layers share an AO plane at one interface and a BO₂ plane at the other, and the barriers are the mean of the two. Those planes leave no charge even where the cations' valences differ, so any electron gas is left out.", "definitions": "The barrier for electrons is the second layer's conduction edge less the first's, and that for holes is the first's valence edge less the second's. Of the four methods, the last is the result, and the only one that the check against measurements speaks of. The substrate only sets the lattice in the plane. Strain is positive under tension, against a lattice that in an alloy is interpolated linearly between calculated ones.", "barriers_from_the_first_layer_into_the_second_eV": {"r²SCAN": {"electrons": 0.169, "holes": 0.668}, "HSE06": {"electrons": 0.033, "holes": 0.949}, "dielectric-dependent hybrid": {"electrons": 0.257, "holes": 1.176}, "that hybrid with spin–orbit coupling": {"electrons": 0.14, "holes": 1.169}}, "calculated_alignment": "straddling (type I)", "layers": [{"material": "PbSn₀.₂₅Ti₀.₇₅O₃", "is_an_ordered_model_of_an_alloy": true, "strains_along_the_cell_vectors_in_the_plane_percent": [-1.59, -1.59], "principal_strains_in_the_plane_percent": [-1.59, -1.59], "strain_along_the_growth_percent": 1.73, "mean_bonds_A": {"Sn–O": 2.045, "Ti–O": 1.967}, "mean_B_O_B_angles_degrees": {"in the plane": 166.3, "across the plane": 177.2}, "electronic_permittivity_r2scan": 6.96, "share_of_exact_exchange": 0.144, "orbitals_of_the_edges_r2scan": {"valence": {"O 2p": 0.721, "Pb 6s": 0.272}, "conduction": {"Ti 3d": 0.999}}, "gap_eV": {"r²SCAN": 1.844, "HSE06": 2.658, "dielectric-dependent hybrid": 2.567, "that hybrid with spin–orbit coupling": 2.545}, "structure_before_relaxing_A": {"symbols": ["O", "O", "O", "O", "O", "O", "O", "O", "O", "O", "O", "O", "Sn", "Ti", "Ti", "Ti", "Pb", "Pb", "Pb", "Pb"], "cell": [[5.524, 0.0, 0.0], [0.0, 5.524, 0.0], [0.0, 0.0, 8.01449]], "positions": [[1.2429, 1.5191, -0.200362], [4.0049, 1.2429, 0.200362], [1.5191, 4.2811, -0.200362], [4.2811, 4.0049, 0.200362], [0.276201, 0.0, 2.003623], [2.485799, 2.762, 2.003623], [1.2429, 1.5191, 4.207607], [4.0049, 1.2429, 3.806883], [1.5191, 4.2811, 4.207607], [4.2811, 4.0049, 3.806883], [-0.276201, 0.0, 6.010868], [3.038201, 2.762, 6.010868], [0.0, 0.0, 0.0], [2.762, 2.762, 0.0], [0.0, 0.0, 4.007245], [2.762, 2.762, 4.007245], [2.762, 0.0, 2.003623], [0.0, 2.762, 2.003623], [2.762, 0.0, 6.010868], [0.0, 2.762, 6.010868]]}, "structure_after_relaxing_A": {"symbols": ["O", "O", "O", "O", "O", "O", "O", "O", "O", "O", "O", "O", "Sn", "Ti", "Ti", "Ti", "Pb", "Pb", "Pb", "Pb"], "cell": [[5.524, 0.0, 0.0], [0.0, 5.524, 0.0], [0.002376, -0.01228, 8.075536]], "positions": [[1.173241, 1.648307, 8.051993], [3.863513, 1.17117, 0.033345], [1.662863, 4.34055, 8.042191], [4.353134, 3.863413, 0.023543], [0.051398, -0.014457, 2.069927], [2.716664, 2.770537, 2.031168], [1.467087, 1.291171, 4.059481], [4.227836, 1.459694, 4.004623], [1.29854, 4.052026, 4.070913], [4.059289, 4.220549, 4.016055], [5.474978, 0.002177, 6.005609], [2.809712, 2.741183, 6.044368], [0.0, -0.0, 0.0], [2.762, 2.762, 0.0], [0.001188, -0.00614, 4.037768], [2.763188, 2.75586, 4.037768], [2.754534, -0.010751, 2.071488], [0.013928, 2.759021, 2.070846], [2.771842, -0.001529, 6.004048], [-0.011552, 2.752699, 6.00469]]}}, {"material": "KTaO₃", "is_an_ordered_model_of_an_alloy": false, "strains_along_the_cell_vectors_in_the_plane_percent": [-2.11, -2.11], "principal_strains_in_the_plane_percent": [-2.11, -2.11], "strain_along_the_growth_percent": 0.8, "mean_bonds_A": {"Ta–O": 1.972}, "mean_B_O_B_angles_degrees": {"in the plane": 179.8, "across the plane": 180.0}, "electronic_permittivity_r2scan": 4.86, "share_of_exact_exchange": 0.206, "orbitals_of_the_edges_r2scan": {"valence": {"O 2p": 0.999}, "conduction": {"Ta 5d": 1.0}}, "gap_eV": {"r²SCAN": 2.68, "HSE06": 3.64, "dielectric-dependent hybrid": 3.999, "that hybrid with spin–orbit coupling": 3.854}, "structure_before_relaxing_A": {"symbols": ["O", "O", "O", "O", "O", "O", "O", "O", "O", "O", "O", "O", "Ta", "Ta", "Ta", "Ta", "K", "K", "K", "K"], "cell": [[5.524, 0.0, 0.0], [0.0, 5.524, 0.0], [0.0, 0.0, 8.082705]], "positions": [[1.2429, 1.5191, -0.202078], [4.0049, 1.2429, 0.202078], [1.5191, 4.2811, -0.202078], [4.2811, 4.0049, 0.202078], [0.276186, 0.0, 2.020676], [2.485814, 2.762, 2.020676], [1.2429, 1.5191, 4.24343], [4.0049, 1.2429, 3.839274], [1.5191, 4.2811, 4.24343], [4.2811, 4.0049, 3.839274], [-0.276186, 0.0, 6.062029], [3.038186, 2.762, 6.062029], [0.0, 0.0, 0.0], [2.762, 2.762, 0.0], [0.0, 0.0, 4.041352], [2.762, 2.762, 4.041352], [2.762, 0.0, 2.020676], [0.0, 2.762, 2.020676], [2.762, 0.0, 6.062029], [0.0, 2.762, 6.062029]]}, "structure_after_relaxing_A": {"symbols": ["O", "O", "O", "O", "O", "O", "O", "O", "O", "O", "O", "O", "Ta", "Ta", "Ta", "Ta", "K", "K", "K", "K"], "cell": [[5.524, 0.0, 0.0], [0.0, 5.524, 0.0], [0.0, 0.0, 8.043456]], "positions": [[1.378832, 1.383162, 8.042561], [4.140832, 1.378838, 0.000896], [1.383168, 4.145162, 8.042561], [4.145168, 4.140838, 0.000896], [0.00083, 0.000186, 2.010864], [2.76117, 2.762186, 2.010864], [1.378832, 1.383162, 4.022624], [4.140832, 1.378838, 4.020832], [1.383168, 4.145162, 4.022624], [4.145168, 4.140838, 4.020832], [5.52317, -0.000186, 6.032592], [2.76283, 2.761814, 6.032592], [0.0, 0.0, -0.0], [2.762, 2.762, -0.0], [0.0, 0.0, 4.021728], [2.762, 2.762, 4.021728], [2.761977, -3e-06, 2.010864], [2.3e-05, 2.761997, 2.010864], [2.762023, 3e-06, 6.032592], [-2.3e-05, 2.762003, 6.032592]]}}], "superlattice": {"thicknesses_A": {"KTaO₃": 22.1, "PbSn₀.₂₅Ti₀.₇₅O₃": 26.2}, "atoms_held": [1, 3, 6, 8, 11, 14, 17, 20, 23, 26, 29, 31, 34, 36, 39, 42, 45, 48, 51, 53, 56, 59, 63, 66, 70, 73, 76, 79, 82, 85, 89, 92, 95, 98, 102, 105, 108, 111, 115, 118], "structure_before_relaxing_A": {"symbols": ["O", "O", "O", "O", "O", "O", "O", "O", "O", "O", "O", "O", "O", "O", "O", "O", "O", "O", "O", "O", "O", "O", "O", "O", "O", "O", "O", "O", "O", "O", "O", "O", "O", "Ta", "Ta", "Ta", "Ta", "Ta", "Ta", "Ta", "Ta", "Ta", "Ta", "Ta", "K", "K", "K", "K", "K", "K", "K", "K", "K", "K", "K", "O", "O", "O", "O", "O", "O", "O", "O", "O", "O", "O", "O", "O", "O", "O", "O", "O", "O", "O", "O", "O", "O", "O", "O", "O", "O", "O", "O", "O", "O", "O", "O", "O", "O", "O", "O", "O", "O", "O", "Sn", "Sn", "Sn", "Ti", "Ti", "Ti", "Ti", "Ti", "Ti", "Ti", "Ti", "Ti", "Ti", "Pb", "Pb", "Pb", "Pb", "Pb", "Pb", "Pb", "Pb", "Pb", "Pb", "Pb", "Pb", "Pb"], "cell": [[5.524, 0.0, 0.0], [0.0, 5.524, 0.0], [0.007722, -0.03991, 48.364996]], "positions": [[1.386554, 1.343252, 48.364101], [1.378832, 1.383162, 8.042561], [1.378832, 1.383162, 16.086017], [4.140832, 1.378838, 8.044352], [4.140832, 1.378838, 16.087808], [1.39089, 4.105252, 48.364101], [1.383168, 4.145162, 8.042561], [1.383168, 4.145162, 16.086017], [4.145168, 4.140838, 8.044352], [4.145168, 4.140838, 16.087808], [0.00083, 0.000186, 2.010864], [5.52483, 0.000186, 10.05432], [5.52483, 0.000186, 18.097776], [2.76117, 2.762186, 2.010864], [2.76117, 2.762186, 10.05432], [2.76117, 2.762186, 18.097776], [1.378832, 1.383162, 4.022624], [1.378832, 1.383162, 12.06608], [1.378832, 1.383162, 20.109536], [4.140832, 1.378838, 4.020832], [4.140832, 1.378838, 12.064288], [4.140832, 1.378838, 20.107744], [1.383168, 4.145162, 4.022624], [1.383168, 4.145162, 12.06608], [1.383168, 4.145162, 20.109536], [4.145168, 4.140838, 4.020832], [4.145168, 4.140838, 12.064288], [4.145168, 4.140838, 20.107744], [5.52317, -0.000186, 6.032592], [5.52317, -0.000186, 14.076048], [2.76283, 2.761814, 6.032592], [2.76283, 2.761814, 14.076048], [2.76283, 2.761814, 22.119504], [0.0, 0.0, -0.0], [5.524, 0.0, 8.043456], [5.524, 0.0, 16.086912], [2.762, 2.762, 8.043456], [2.762, 2.762, 16.086912], [5.524, 0.0, 4.021728], [5.524, 0.0, 12.065184], [5.524, 0.0, 20.10864], [2.762, 2.762, 4.021728], [2.762, 2.762, 12.065184], [2.762, 2.762, 20.10864], [2.761977, -3e-06, 2.010864], [2.761977, -3e-06, 10.05432], [2.761977, -3e-06, 18.097776], [5.524023, 2.761997, 2.010864], [5.524023, 2.761997, 10.05432], [5.524023, 2.761997, 18.097776], [2.762023, 3e-06, 6.032592], [2.762023, 3e-06, 14.076048], [5.523977, 2.762003, 6.032592], [5.523977, 2.762003, 14.076048], [5.523977, 2.762003, 22.119504], [1.171459, 1.657517, 24.114845], [1.173835, 1.645237, 32.190381], [1.176211, 1.632957, 40.265917], [3.864107, 1.1681, 24.171733], [3.866483, 1.15582, 32.247269], [3.868859, 1.14354, 40.322805], [3.863513, 1.17117, 0.033345], [1.661081, 4.34976, 24.105043], [1.663457, 4.33748, 32.180579], [1.665833, 4.3252, 40.256115], [4.353728, 3.860343, 24.161931], [4.356104, 3.848063, 32.237467], [4.35848, 3.835783, 40.313003], [4.353134, 3.863413, 0.023543], [0.051992, -0.017527, 26.208315], [0.054368, 5.494193, 34.283851], [0.056744, 5.481913, 42.359387], [2.717258, 2.767467, 26.169556], [2.719634, 2.755187, 34.245092], [2.72201, 2.742907, 42.320628], [1.467681, 1.288101, 28.197869], [1.470057, 1.275821, 36.273405], [1.472433, 1.263541, 44.348941], [4.22843, 1.456624, 28.143011], [4.230806, 1.444344, 36.218547], [4.233182, 1.432064, 44.294083], [1.299134, 4.048956, 28.209301], [1.30151, 4.036676, 36.284837], [1.303886, 4.024396, 44.360373], [4.059883, 4.217479, 28.154443], [4.062259, 4.205199, 36.229979], [4.064635, 4.192919, 44.305515], [5.473196, 0.011387, 22.068461], [5.475572, -0.000893, 30.143997], [5.477948, -0.013173, 38.219533], [5.480324, -0.025453, 46.295069], [2.810306, 2.738113, 30.182756], [2.812682, 2.725833, 38.258292], [2.815058, 2.713553, 46.333828], [5.524594, -0.00307, 24.138388], [5.52697, -0.01535, 32.213924], [5.529346, -0.02763, 40.28946], [2.762594, 2.75893, 24.138388], [2.76497, 2.74665, 32.213924], [2.767346, 2.73437, 40.28946], [2.762, 2.762, 0.0], [5.525782, -0.00921, 28.176156], [5.528158, -0.02149, 36.251692], [5.530534, -0.03377, 44.327228], [2.763782, 2.75279, 28.176156], [2.766158, 2.74051, 36.251692], [2.768534, 2.72823, 44.327228], [2.755128, -0.013821, 26.209876], [2.757504, -0.026101, 34.285412], [2.75988, 5.485619, 42.360948], [0.014522, 2.755951, 26.209234], [0.016898, 2.743671, 34.28477], [0.019274, 2.731391, 42.360306], [2.77006, 0.007681, 22.0669], [2.772436, -0.004599, 30.142436], [2.774812, -0.016879, 38.217972], [2.777188, -0.029159, 46.293508], [5.513042, 2.749629, 30.143078], [5.515418, 2.737349, 38.218614], [5.517794, 2.725069, 46.29415]]}, "structure_after_relaxing_A": {"symbols": ["O", "O", "O", "O", "O", "O", "O", "O", "O", "O", "O", "O", "O", "O", "O", "O", "O", "O", "O", "O", "O", "O", "O", "O", "O", "O", "O", "O", "O", "O", "O", "O", "O", "Ta", "Ta", "Ta", "Ta", "Ta", "Ta", "Ta", "Ta", "Ta", "Ta", "Ta", "K", "K", "K", "K", "K", "K", "K", "K", "K", "K", "K", "O", "O", "O", "O", "O", "O", "O", "O", "O", "O", "O", "O", "O", "O", "O", "O", "O", "O", "O", "O", "O", "O", "O", "O", "O", "O", "O", "O", "O", "O", "O", "O", "O", "O", "O", "O", "O", "O", "O", "Sn", "Sn", "Sn", "Ti", "Ti", "Ti", "Ti", "Ti", "Ti", "Ti", "Ti", "Ti", "Ti", "Pb", "Pb", "Pb", "Pb", "Pb", "Pb", "Pb", "Pb", "Pb", "Pb", "Pb", "Pb", "Pb"], "cell": [[5.524, 0.0, 0.0], [0.0, 5.524, 0.0], [0.007722, -0.03991, 48.364996]], "positions": [[1.397045, 1.316631, 48.325523], [1.378832, 1.383162, 8.042561], [1.37862, 1.379644, 16.079409], [4.140832, 1.378838, 8.044352], [4.143545, 1.376566, 16.078633], [1.360586, 4.046261, 48.310471], [1.383168, 4.145162, 8.042561], [1.381326, 4.144513, 16.07991], [4.145168, 4.140838, 8.044352], [4.14685, 4.141597, 16.080371], [-0.006606, -0.00727, 2.003671], [5.52483, 0.000186, 10.05432], [5.524269, -3.1e-05, 18.086935], [2.759938, 2.766168, 2.003893], [2.76117, 2.762186, 10.05432], [2.764378, 2.758523, 18.08362], [1.37758, 1.38037, 4.011392], [1.378832, 1.383162, 12.06608], [1.410341, 1.351432, 20.091313], [4.143212, 1.380743, 4.011268], [4.140832, 1.378838, 12.064288], [4.171085, 1.40469, 20.089169], [1.377337, 4.14589, 4.014132], [1.383168, 4.145162, 12.06608], [1.364511, 4.121687, 20.080288], [4.142805, 4.146361, 4.017202], [4.145168, 4.140838, 12.064288], [4.113849, 4.1718, 20.091743], [5.522568, 0.001217, 6.028713], [5.52317, -0.000186, 14.076048], [2.761091, 2.761491, 6.028238], [2.76283, 2.761814, 14.076048], [2.756868, 2.789171, 22.097449], [0.011134, 0.044601, 0.044264], [5.524, 0.0, 8.043456], [5.524632, -0.000881, 16.067252], [2.762, 2.762, 8.043456], [2.7629, 2.760782, 16.102597], [5.52253, 0.002364, 4.042616], [5.524, -0.0, 12.065184], [5.524755, -0.007883, 20.067868], [2.761059, 2.765409, 3.998535], [2.762, 2.762, 12.065184], [2.762579, 2.748024, 20.135271], [2.761253, 0.01302, 1.980957], [2.761977, -3e-06, 10.05432], [2.762879, -0.004087, 18.083348], [5.525351, 2.769803, 1.980568], [5.524023, 2.761997, 10.05432], [5.525054, 2.760028, 18.084444], [2.761157, 0.001116, 6.030029], [2.762023, 3e-06, 14.076048], [5.523362, 2.762927, 6.030009], [5.523977, 2.762003, 14.076048], [5.519911, 2.755684, 22.155987], [1.242698, 1.597598, 24.197874], [1.173835, 1.645237, 32.190381], [1.183006, 1.617195, 40.274136], [3.917616, 1.232121, 24.137605], [3.866483, 1.15582, 32.247269], [3.856991, 1.121711, 40.308223], [4.101402, 1.347027, -0.054217], [1.614885, 4.324134, 24.142552], [1.663457, 4.33748, 32.180579], [1.647449, 4.300385, 40.272768], [4.229697, 3.978674, 24.195779], [4.356104, 3.848063, 32.237467], [4.36519, 3.822323, 40.30016], [4.127583, 4.100461, -0.042418], [-0.016122, 0.085948, 26.223705], [0.054368, 5.494193, 34.283851], [-0.021451, 5.406324, 42.369463], [2.714735, 2.823507, 26.185443], [2.719634, 2.755187, 34.245092], [2.744339, 2.659061, 42.321117], [1.381639, 1.420897, 28.195544], [1.470057, 1.275821, 36.273405], [1.39425, 1.260313, 44.345382], [4.178643, 1.475314, 28.172093], [4.230806, 1.444344, 36.218547], [4.122326, 1.278806, 44.344684], [1.34704, 4.166378, 28.19242], [1.30151, 4.036676, 36.284837], [1.317107, 4.010312, 44.359732], [4.075678, 4.242326, 28.175757], [4.062259, 4.205199, 36.229979], [4.131718, 4.060652, 44.351821], [5.539198, -0.006062, 22.069289], [5.480144, 0.07501, 30.14956], [5.477948, -0.013173, 38.219533], [5.505672, -0.106103, 46.347977], [2.767856, 2.805168, 30.18891], [2.812682, 2.725833, 38.258292], [2.723034, 2.635837, 46.318508], [5.526489, -0.00713, 24.141182], [5.52697, -0.01535, 32.213924], [5.528294, -0.021629, 40.29272], [2.772588, 2.728887, 24.199641], [2.76497, 2.74665, 32.213924], [2.764752, 2.753735, 40.300866], [2.781791, 2.827937, 0.073759], [5.536526, -0.087688, 28.176368], [5.528158, -0.02149, 36.251692], [5.54934, 0.045348, 44.341902], [2.793553, 2.668582, 28.204016], [2.766158, 2.74051, 36.251692], [2.787047, 2.827154, 44.371235], [2.80539, -0.165846, 26.210768], [2.757504, -0.026101, 34.285412], [2.813426, 5.662609, 42.363939], [0.091103, 2.629077, 26.223875], [0.016898, 2.743671, 34.28477], [0.037391, 2.846746, 42.362965], [2.75425, -0.076392, 22.283019], [2.789982, -0.121123, 30.155788], [2.774812, -0.016879, 38.217972], [2.821427, 0.17166, 46.317612], [5.574234, 2.650115, 30.154276], [5.515418, 2.737349, 38.218614], [5.619368, 2.878294, 46.314751]]}}, "run_times": ["r²SCAN relaxation of a strained layer in the DFT code, 4 runs (20 atoms): 23 to 77 s each on 16 vCPUs (AMD EPYC).", "r²SCAN bands and permittivity of a strained layer in the DFT code, 2 runs (20 atoms): 101 to 102 s each on 16 vCPUs (AMD EPYC, Intel Xeon).", "r²SCAN, HSE06, dielectric-dependent hybrid and spin–orbit levels of a strained layer in the DFT code, 2 runs (20 atoms): 189 to 190 s each on 16 vCPUs (AMD EPYC, Intel Xeon).", "r²SCAN relaxation of the superlattice (120 atoms): 291 s on 16 vCPUs (AMD EPYC)."]}